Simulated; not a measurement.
{"title": "B₂H₆(g) → BH₃* + BH₃(g), at the two atoms of one dimer (bare Ge and bare Ge) on otherwise H-covered Si(001)-2×1, with its top two layers of Ge", "sort": "dissociative adsorption", "process": "epitaxy on Si from the vapour, or its doping, pretreatment or contamination", "equation": "B₂H₆(g) → BH₃* + BH₃(g)", "surface": "H-covered Si(001)-2×1, with its top two layers of Ge: rows of dimers, eight to a cell. Each dangling bond bears H, except at the reacting site. The site is the two atoms of one dimer (Ge and Ge), which are bare. What it costs to uncover a site isn't counted. In the equation, * marks a group on the surface.", "molecules": ["diborane"], "series": [{"series": "dissociative adsorption, as the top layers change (reaction: B₂H₆(g) → BH₃* + BH₃(g); crystal: Si; face: (001)-2×1; cover of the other sites: H; site: the two atoms of one dimer)", "what_changes": "the top layers", "here": "with its top two layers of Ge, at the two atoms of one dimer (bare Ge and bare Ge)"}], "method": {"slab": "The slab has 7 atomic layers, and was built at the bulk's r²SCAN+rVV10 lattice constants. Its lowest two layers are held, as is the underside's ending of H. The top's reconstruction and cover were chosen, and weren't tested against others. For this record DFT relaxed all but the 64 held atoms of the slab's 158 (Ge₃₂Si₈₀H₄₆), in a periodic cell of 15.37 by 15.37 Å at 90° (2.36 nm²) that is 25 Å high.", "dft": "Plane-wave PAW DFT in our DFT code, with a cutoff of 510 eV (around which the plane waves fade out), the single k-point (0.25, 0.25), Gaussian smearing of 0.02 eV and a dipole correction. Each gas is one molecule in a box, at the same cutoff. Structures were converged on r²SCAN+rVV10's own forces, to 0.03 eV/Å unless a doubt says otherwise, by our optimiser, in which a learned potential only chooses the next point. Each energy is then a single point with a search for lower electronic states, magnetic ones included. The values in HSE06-D3(BJ), rev-vdW-DF2 and RPBE are such single points on r²SCAN+rVV10's structures, and not those methods' own minima or saddles. RPBE has no dispersion term, so can put a state that dispersion binds, as it does a large adsorbed molecule, far too high.", "search": "Paths were searched with the potential PET-MAD (PET-MAD-S 1.6, learned from r²SCAN without spin), with D3(BJ) added. From 2 choices of reacting atoms it relaxed 328 poses with the bonds half made, tried to climb from 54 of them to saddles, and drove the bonds from 30 other starts, and found 13 paths, repeats included. 2 of the lowest paths were then tried in DFT. The record gives one that runs downhill from the gas if there is one, and otherwise the lowest, preferring those without side reactions. Each saddle has a negative curvature in DFT, and was followed down on both sides. A lower path, or another reaction altogether, may exist. Any barrier between the gas and the path's start wasn't searched for in DFT.", "clusters": "A value “on a cluster” is the slab's in HSE06-D3(BJ), plus the named method's less HSE06-D3(BJ)'s on H18B2Ge6Si3, which is cut from each structure around the reacting atoms, with H on its 12 cut bonds. A gas is its own cluster. Those runs are our DFT code's, all-electron and scalar-relativistic, with the functionals in x2c-TZVPPall with added diffuse functions, and with no counterpoise correction. Whatever the cluster leaves out, such as most of a molecule's binding by dispersion, stays the hybrid's. As a test of the cut, the change from r²SCAN+rVV10 to HSE06-D3(BJ) in the reaction energy differs by 0.01 eV between cluster and slab, or 2% of that value.", "zero_point_terms": "They are harmonic, from the vibrations of 12 atoms at and around the reacting bonds, with all the others held. Each is for r²SCAN+rVV10's own states, and needn't suit a method whose value is between others.", "warnings": "The optimiser's points go through the program's interface for dynamics, which can warn of a trajectory's energy whenever the search jumps to an unrelated structure. A real change of electronic state at a given structure shows against its single point, and is then listed as a doubt."}, "known_errors": ["This sort of step missed our check against measurements. Against 3 measured activation energies of hydrides' and HCl's sticking on Si(001) and Ge(001), with zero-point terms added and the lowest of our mechanisms for each, r²SCAN+rVV10 was off by 0.33 eV on average (98% of their mean size), and too low in each. On the same structures the error was 0.26 eV (77%) in HSE06-D3(BJ), 0.21 eV (62%) in rev-vdW-DF2, 0.19 eV (57%) in RPBE. An apparent activation energy of sticking is only a rough measure of the saddle's energy from the gas.", "In 94 random steps of this kind, a second search with two to four times the tries found a path more than 0.1 eV lower, or one with no barrier, in 6, where barriers averaged 1.0 eV. Six slower ones hadn't ended, and neither search can find a mechanism that wasn't among its routes.", "On our structures, mostly of non-metals, VASP's single points repeated 133 of r²SCAN+rVV10's barriers to 0.008 eV on average (1% of their mean size), and 159 reaction energies to 0.012 eV (1%). A finer k-mesh moved such values by under 0.01 eV on average (under 1%), and by 0.17 eV at most.", "Energies are electronic ones, extrapolated to no smearing, with no zero-point, thermal or entropy terms and no spin–orbit coupling. They hold for this slab and coverage, and the slab's size wasn't varied for this case."], "doubts": ["Some of these results are doubtful; see the notes after them."], "reacting_bonds": {"site_and_mechanism": "one BH₃ stays on a surface Ge atom", "bonds_to_form": ["B159–Ge11"], "bonds_to_break": ["B159–B160", "B159–H161", "B160–H162"], "bonds_free_to_break_or_stay": ["B159–H164"]}, "outcome": "One saddle was found on the path. After that the atoms had to be dragged into the product's bonding, and fell out of it when they were let go, so the path's end is no minimum. The path's end lies 0.37 eV above the saddle, so the whole step needs more than its barrier. The path's largest rise is from the path's start to the products apart.", "values": [{"quantity": "barrier, for a part of the step", "definition": "The energy of the saddle less that of the path's start.", "eV": {"r²SCAN+rVV10": 0.49, "HSE06-D3(BJ)": 0.56, "rev-vdW-DF2": 0.61, "RPBE": 0.52, "ωB97M-V on a cluster": 0.73}, "agreement": "The slab's 3 methods with dispersion span 0.12 eV, or 24% of r²SCAN+rVV10's value.", "zero_point_term_to_add_eV": {"r²SCAN+rVV10": -0.08}}, {"quantity": "saddle's energy from the gas, for a part of the step", "definition": "The energy of the saddle less that of the reactants apart. It's negative where the saddle lies below the gas's level.", "eV": {"r²SCAN+rVV10": 0.16, "HSE06-D3(BJ)": 0.13, "rev-vdW-DF2": 0.29, "RPBE": 0.73, "ωB97M-V on a cluster": 0.33}, "agreement": "The slab's 3 methods with dispersion agree on the sign, and span 0.16 eV, or 100% of r²SCAN+rVV10's value. RPBE, without dispersion, has the same sign as r²SCAN+rVV10.", "zero_point_term_to_add_eV": {"r²SCAN+rVV10": -0.06}}, {"quantity": "largest rise", "definition": "Each method's own largest rise from one state to a later one, between the reactants and the products, among the states that it calculated. In r²SCAN+rVV10 it's from the path's start to the products apart.", "eV": {"r²SCAN+rVV10": 0.97, "HSE06-D3(BJ)": 1.1, "rev-vdW-DF2": 1.16, "RPBE": 1.06, "ωB97M-V on a cluster": 0.99}, "agreement": "The slab's 3 methods with dispersion span 0.19 eV, or 20% of r²SCAN+rVV10's value.", "zero_point_term_to_add_eV": {"r²SCAN+rVV10": -0.22}}, {"quantity": "adsorption energy", "definition": "The energy of the path's start less that of the reactants apart. It's negative where the gas binds, before it reacts. Only places near the reacting sites were searched.", "eV": {"r²SCAN+rVV10": -0.34, "HSE06-D3(BJ)": -0.43, "rev-vdW-DF2": -0.32, "RPBE": 0.21, "ωB97M-V on a cluster": -0.4}, "agreement": "The slab's 3 methods with dispersion agree on the sign, and span 0.11 eV, or 32% of r²SCAN+rVV10's value. RPBE, without dispersion, has the opposite sign to r²SCAN+rVV10.", "zero_point_term_to_add_eV": {"r²SCAN+rVV10": 0.02}}, {"quantity": "reaction energy", "definition": "The energy of the products apart less that of the reactants apart. It's negative where the step releases energy. The surface after was relaxed from this path's end, and may not be in its lowest form.", "eV": {"r²SCAN+rVV10": 0.63, "HSE06-D3(BJ)": 0.67, "rev-vdW-DF2": 0.84, "RPBE": 1.06, "ωB97M-V on a cluster": 0.59}, "agreement": "The slab's 3 methods with dispersion agree on the sign, and span 0.21 eV, or 33% of r²SCAN+rVV10's value. RPBE, without dispersion, has the same sign as r²SCAN+rVV10.", "zero_point_term_to_add_eV": {"r²SCAN+rVV10": -0.2}}], "notes": ["Where two minima follow each other on the path, the saddle between them wasn't located. They can differ in conformation or in bonding.", "A separate search over sites and conformers found no product of this equation alone that lies more than 0.05 eV below this path's.", "No rate is given, since the barrier or the vibrations that were calculated don't support one."], "states": {"about": "All of these are r²SCAN+rVV10's, unless a key names another method. An atom's number is its place in the cell, and a bonded neighbour is any atom within about 1.3 times the sum of the covalent radii, which at a saddle can be a mere contact. Energies count from the surface before the step, with any arriving gas far away. An imaginary wavenumber is from DFT's curvature along a direction that the optimiser's model gave, so its size is a lower limit. Stiff vibrations are the harmonic ones above 1300 cm⁻¹, of the atoms around the reacting bonds alone. Bader's charges are left out where their basins were doubtful, and on a slab with covalent bonds between like atoms, where their signs can mislead. Löwdin's are on another scale, and are too positive by the electrons that their orbitals miss, as their mean shows. A slab's gap and edges are those of the whole thin slab at its k-points, surface states and underside included, so they aren't the material's own. Those points omit Γ, so they can overstate even the slab's gap, and serve only to compare states. Where a molecule has no bound empty level, its LUMO is a state of its box. The dipole is the whole cell's, and is positive where its positive end is on top.", "in_order": [{"state": "the surface before the step", "is": "a minimum", "bonded_neighbours_Å": {"Ge11": "Ge23 2.40, Ge27 2.40, Ge12 2.49"}, "loewdin_charges_e": {"Ge11": 0.24, "mean of all atoms": 0.04}, "gap_eV": {"r²SCAN+rVV10": 1.11, "HSE06-D3(BJ)": 1.52}, "band_edges_from_the_vacuum_eV": {"r²SCAN+rVV10": {"highest_filled": -5.04, "lowest_empty": -3.93}, "HSE06-D3(BJ)": {"highest_filled": -5.22, "lowest_empty": -3.7}}, "dipole_e_Å": 0.22}, {"state": "the arriving gas", "is": "a molecule of B₂H₆", "lengths_Å": {"B159–B160": 1.75, "B159–H161": 1.31, "B160–H162": 1.31, "B159–H164": 1.19}, "stiff_vibrations_per_cm": [1711, 1884, 2027, 2189, 2600, 2614, 2691, 2706], "bonded_neighbours_Å": {"B159": "H163 1.19, H164 1.19, H162 1.31, H161 1.31, B160 1.75", "B160": "H166 1.19, H165 1.19, H161 1.31, H162 1.31, B159 1.75", "H161": "B160 1.31, B159 1.31", "H162": "B159 1.31, B160 1.31"}, "loewdin_charges_e": {"B159": -0.15, "B160": -0.15, "H161": 0.21, "H162": 0.21, "mean of all atoms": 0.05}, "homo_lumo_gap_eV": {"r²SCAN+rVV10": 6.54, "HSE06-D3(BJ)": 7.48}}, {"state": "the path's start", "is": "a minimum", "energy_eV": -0.34, "lengths_Å": {"B159–Ge11": 3.19, "B159–B160": 1.74, "B159–H161": 1.3, "B160–H162": 1.33, "B159–H164": 1.21}, "stiff_vibrations_per_cm": [1671, 1841, 2061, 2178, 2402, 2616, 2681, 2710], "bonded_neighbours_Å": {"Ge11": "Ge27 2.41, Ge23 2.41, Ge12 2.52", "B159": "H163 1.19, H164 1.21, H162 1.30, H161 1.30, B160 1.74", "B160": "H165 1.19, H166 1.19, H161 1.33, H162 1.33, B159 1.74", "H161": "B159 1.30, B160 1.33", "H162": "B159 1.30, B160 1.33"}, "loewdin_charges_e": {"Ge11": 0.24, "B159": -0.12, "B160": -0.15, "H161": 0.22, "H162": 0.22, "mean of all atoms": 0.04}, "gap_eV": {"r²SCAN+rVV10": 1.38, "HSE06-D3(BJ)": 1.8}, "dipole_e_Å": 0.38}, {"state": "intermediate 1", "is": "a minimum", "energy_eV": -0.3, "lengths_Å": {"B159–Ge11": 2.92, "B159–B160": 1.74, "B159–H161": 1.32, "B160–H162": 1.33, "B159–H164": 1.22}}, {"state": "the saddle", "is": "a saddle", "energy_eV": 0.16, "lengths_Å": {"B159–Ge11": 2.4, "B159–B160": 1.9, "B159–H161": 1.81, "B160–H162": 1.34, "B159–H164": 1.28}, "angles_deg": {"B160–B159–Ge11": 129, "H161–B159–Ge11": 131, "H164–B159–Ge11": 48}, "imaginary_wavenumber_per_cm": 332, "stiff_vibrations_per_cm": [1344, 1759, 1951, 2085, 2442, 2563, 2633, 2674], "bonded_neighbours_Å": {"Ge11": "H164 1.81, B159 2.40, Ge23 2.41, Ge27 2.41, Ge12 2.50", "B159": "H163 1.19, H164 1.28, H162 1.28, B160 1.90, Ge11 2.40, Ge12 2.50", "B160": "H166 1.19, H165 1.20, H161 1.22, H162 1.34, B159 1.90", "H161": "B160 1.22", "H162": "B159 1.28, B160 1.34"}, "loewdin_charges_e": {"Ge11": 0.28, "B159": -0.17, "B160": -0.36, "H161": 0.14, "H162": 0.21, "mean of all atoms": 0.04}, "gap_eV": {"r²SCAN+rVV10": 1.76, "HSE06-D3(BJ)": 2.18}, "dipole_e_Å": -0.06, "other_bonds_since_the_reactants": "Ge11–H164 and Ge12–B159 formed"}, {"state": "intermediate 2", "is": "a minimum", "energy_eV": 0.02, "lengths_Å": {"B159–Ge11": 2.33, "B159–B160": 2.16, "B159–H161": 2.43, "B160–H162": 1.39, "B159–H164": 1.35}, "other_bonds_since_the_reactants": "Ge11–H164 and Ge12–B159 formed"}, {"state": "the path's end", "is": "no minimum, but the point to which the atoms were dragged", "energy_eV": 0.53, "lengths_Å": {"B159–Ge11": 2.32, "B159–B160": 3.69, "B159–H161": 3.76, "B160–H162": 2.83, "B159–H164": 1.38}, "other_bonds_since_the_reactants": "Ge11–H164 and Ge12–B159 formed"}, {"state": "the surface after the step", "is": "a minimum", "lengths_Å": {"B159–Ge11": 2.3, "B159–H164": 1.38}, "stiff_vibrations_per_cm": [1399, 1569, 2534, 2638], "bonded_neighbours_Å": {"Ge11": "H164 1.70, B159 2.30, Ge23 2.40, Ge27 2.40, Ge12 2.51", "B159": "H162 1.20, H163 1.20, H164 1.38, Ge12 2.14, Ge11 2.30", "H162": "B159 1.20"}, "loewdin_charges_e": {"Ge11": 0.27, "B159": -0.44, "H162": 0.08, "mean of all atoms": 0.04}, "gap_eV": {"r²SCAN+rVV10": 1.83, "HSE06-D3(BJ)": 2.26}, "band_edges_from_the_vacuum_eV": {"r²SCAN+rVV10": {"highest_filled": -5.16, "lowest_empty": -3.32}, "HSE06-D3(BJ)": {"highest_filled": -5.36, "lowest_empty": -3.1}}, "dipole_e_Å": 0.14, "other_bonds_since_the_reactants": "Ge11–H164 and Ge12–B159 formed"}, {"state": "the leaving gas", "is": "a molecule of BH₃", "stiff_vibrations_per_cm": [2560, 2691, 2692], "bonded_neighbours_Å": {"B160": "H161 1.19, H165 1.19, H166 1.19", "H161": "B160 1.19"}, "loewdin_charges_e": {"B160": 0.02, "H161": 0.06, "mean of all atoms": 0.05}, "homo_lumo_gap_eV": {"r²SCAN+rVV10": 6.27, "HSE06-D3(BJ)": 7.17}}]}, "structures": {"about": "Positions in Å of the reacting groups and the atoms that hold them, with the vacuum along +z. The slab is periodic in its plane, so two bonded atoms may be printed a cell apart. The minima and saddles are r²SCAN+rVV10's.", "the path's start": "Ge11 8.74 7.68 14.80; Ge12 11.15 7.69 15.54; Ge23 7.77 5.73 13.78; Ge27 7.76 9.64 13.80; B159 7.27 7.93 17.62; B160 6.12 9.23 17.41; H161 5.97 7.92 17.59; H162 7.45 9.22 17.52; H163 7.66 7.55 18.67; H164 7.67 7.38 16.62; H165 5.68 9.78 18.36; H166 5.82 9.51 16.29", "the saddle": "Ge11 8.69 7.69 14.77; Ge12 11.12 7.68 15.38; Ge23 7.77 5.69 13.78; Ge27 7.76 9.69 13.80; B159 9.30 7.51 17.08; B160 9.03 8.76 18.48; H161 8.33 7.77 18.59; H162 9.87 8.58 17.46; H163 9.60 6.40 17.37; H164 8.16 7.62 16.50; H165 9.86 8.82 19.34; H166 8.44 9.74 18.15", "the surface after the step": "Ge11 8.60 7.69 14.82; Ge12 11.07 7.69 15.26; Ge23 7.77 5.69 13.79; Ge27 7.77 9.69 13.79; B159 9.66 7.69 16.87; H162 9.70 8.73 17.44; H163 9.70 6.64 17.44; H164 8.32 7.69 16.50"}, "notes_on_the_results": {"doubts": ["Another proposed path, which might be lower, came to nothing in DFT. The path has a hump, beyond which no minimum was found."]}, "run_times": ["relaxations with the learned potential PET-MAD and D3(BJ) (158 atoms): 51 s on 8 vCPUs (AMD EPYC).", "search for the step's paths with the learned potential PET-MAD and D3(BJ), 2 runs (166 atoms): 4,981 to 10,824 s each on 16 vCPUs (AMD EPYC).", "r²SCAN+rVV10 relaxation in our DFT code, with the learned potential PET-MAD choosing the steps, 12 runs (158 to 166 atoms): 79 to 328 s each on 16 vCPUs (AMD EPYC, Intel Xeon).", "r²SCAN+rVV10 single point in our DFT code, with a search for lower electronic states, 17 runs (158 to 166 atoms): 170 to 522 s each on 16 vCPUs (AMD EPYC, Intel Xeon, Intel Xeon 6975P-C).", "r²SCAN+rVV10 relaxation of a molecule in our DFT code, with the learned potential PET-MAD choosing the steps, 3 runs (4 to 8 atoms): 18 to 34 s each on 8 vCPUs (AMD EPYC).", "r²SCAN+rVV10 single point of a molecule in our DFT code, with a search for lower electronic states, 3 runs (4 to 8 atoms): 19 to 35 s each on 8 vCPUs (AMD EPYC).", "r²SCAN+rVV10 search for saddles and their ends in our DFT code, with the learned potential PET-MAD choosing the steps, 2 runs (166 atoms): 7,865 to 8,454 s each on 16 vCPUs (AMD EPYC, Intel Xeon).", "search for the lowest product with the learned potential PET-MAD and D3(BJ) (166 atoms): 575 s on 16 vCPUs (AMD EPYC).", "rev-vdW-DF2 single point in our DFT code, with a search for lower electronic states, 4 runs (158 to 166 atoms): 134 to 220 s each on 16 vCPUs (AMD EPYC, Intel Xeon).", "RPBE single point in our DFT code, with a search for lower electronic states, 4 runs (158 to 166 atoms): 93 to 143 s each on 16 vCPUs (AMD EPYC).", "HSE06-D3(BJ) single point in our DFT code, with a search for lower electronic states, 4 runs (158 to 166 atoms): 23 to 33 s each on one H200.", "ωB97M-V single point in our DFT code, with a search for lower electronic states, 2 runs (162 to 166 atoms): 86 to 89 s each on one H200.", "rev-vdW-DF2 single point of a molecule in our DFT code, with a search for lower electronic states, 3 runs (4 to 8 atoms): 9 to 19 s each on 8 vCPUs (AMD EPYC).", "RPBE single point of a molecule in our DFT code, with a search for lower electronic states, 3 runs (4 to 8 atoms): 6 to 10 s each on 8 vCPUs (AMD EPYC).", "HSE06-D3(BJ) single point of a molecule in our DFT code, with a search for lower electronic states, 3 runs (4 to 8 atoms): 13 to 19 s each on 8 vCPUs (AMD EPYC).", "r²SCAN+rVV10 force constants by finite differences in our DFT code, 6 runs (158 to 166 atoms): 494 to 3,343 s each on 16 vCPUs (AMD EPYC, Intel Xeon, Intel Xeon 6975P-C).", "r²SCAN+rVV10 force constants by finite differences in our DFT code, 3 runs (4 to 8 atoms): 44 to 83 s each on 8 vCPUs (AMD EPYC).", "rev-vdW-DF2 single points on 3 structures in our DFT code, with a search for lower electronic states (166 atoms): 712 s on 16 vCPUs (Intel Xeon).", "RPBE single points on 3 structures in our DFT code, with a search for lower electronic states (166 atoms): 1,691 s on 16 vCPUs (Intel Xeon).", "HSE06-D3(BJ) single points on 3 structures in our DFT code, with a search for lower electronic states (166 atoms): 5,568 s on 16 vCPUs (Intel Xeon).", "single points of a molecule or a capped cluster in HSE06-D3(BJ), ωB97M-V, r²SCAN+rVV10, in a triple-zeta basis, in our DFT code, 6 runs (4 to 29 atoms): 3 to 68 s each on 8 vCPUs (AMD EPYC)."]}